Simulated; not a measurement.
{"series": "Core levels after adsorption of NO on Ru(0001)", "what_changes": "how the surface is ended", "about": "These values are gathered from the members' own records, and the series may have further members that aren't given here. A pair of members is compared in the methods that have both. The methods disagree on it if two put it in opposite orders, each by more than any stated margin, and it's otherwise too close to tell if one is within that margin. Signs are counted likewise. A percentage is null where the mean size is within the margin. Agreement between methods doesn't show that they're right.", "quantities": [{"quantity": "N 1s binding energy from the Fermi level, in eV", "methods_and_checks": ["Plane-wave PAW DFT in VASP 6.6.1, as the difference of total energies with and without a core hole, corrected on a surface for the hole's periodic images. Each functional takes the same structure, which r²SCAN+rVV10 in our DFT code relaxed, mostly from a learned potential's proposal. Each element's binding energies are tied to one measured line, so the functionals' agreement on their size shows little, and it's their changes between members that test them. The runs have a frozen core, and on our test molecules r²SCAN's 2p shifts of Al, Si, P and S were on average 6 to 7% larger than all-electron PySCF's, by up to 0.6 eV, and some metals' were off by as large a share or more. A small shift whose initial- and final-state parts nearly cancel can be off by a larger one. A member with unlike atoms of an element gives the sort that its note names. Unless the quantity names an element, that atom can be of another element from one member to the next, as the one that binds comes first. Outside metals each face has its own zero, its vacuum level, so a change of binding energy between faces includes that of their potentials, and spectra wouldn't show it as it stands. Members can differ in their site and coverage, and their own records have the known errors."], "members": [{"member": "bare Ru(0001)", "note": "1s of N in NO, bonded to O, and to 3 Ru of the surface", "r²SCAN": 399.78, "RPBE": 399.81, "PBEsol": 400.03}, {"member": "Ru(0001), with a full layer of H in fcc hollows", "note": "1s of N in NO, bonded to O, and to 3 Ru of the surface", "r²SCAN": 399.91, "RPBE": 399.93, "PBEsol": 400.16}, {"member": "Ru(0001), with a quarter layer of O in hcp hollows (2×2)", "note": "1s of N in NO, bonded to O, and to Ru of the surface", "r²SCAN": 400.32, "RPBE": 400.19, "PBEsol": 400.4}], "agreement": {"margin": 0.1, "all methods": {"on_each_member's_sign": {"agree": 3, "disagree": 0}, "on_each_pair's_order": {"agree": 3, "disagree": 0}}, "RPBE against r²SCAN": {"on_each_member's_sign": {"agree": 3, "disagree": 0}, "on_each_pair's_order": {"agree": 3, "disagree": 0}, "mean_difference": -0.0267, "mean_absolute_difference_as_percent_of_the_mean_size": 0.0, "mean_absolute_difference_in_changes_between_members_as_percent_of_their_mean_size": 29.6}, "PBEsol against r²SCAN": {"on_each_member's_sign": {"agree": 3, "disagree": 0}, "on_each_pair's_order": {"agree": 3, "disagree": 0}, "mean_difference": 0.193, "mean_absolute_difference_as_percent_of_the_mean_size": 0.0, "mean_absolute_difference_in_changes_between_members_as_percent_of_their_mean_size": 31.5}}}, {"quantity": "O 1s binding energy from the Fermi level, in eV", "methods_and_checks": ["Plane-wave PAW DFT in VASP 6.6.1, as the difference of total energies with and without a core hole, corrected on a surface for the hole's periodic images. Each functional takes the same structure, which r²SCAN+rVV10 in our DFT code relaxed, mostly from a learned potential's proposal. Each element's binding energies are tied to one measured line, so the functionals' agreement on their size shows little, and it's their changes between members that test them. The runs have a frozen core, and on our test molecules r²SCAN's 2p shifts of Al, Si, P and S were on average 6 to 7% larger than all-electron PySCF's, by up to 0.6 eV, and some metals' were off by as large a share or more. A small shift whose initial- and final-state parts nearly cancel can be off by a larger one. A member with unlike atoms of an element gives the sort that its note names. Unless the quantity names an element, that atom can be of another element from one member to the next, as the one that binds comes first. Outside metals each face has its own zero, its vacuum level, so a change of binding energy between faces includes that of their potentials, and spectra wouldn't show it as it stands. Members can differ in their site and coverage, and their own records have the known errors."], "members": [{"member": "bare Ru(0001)", "note": "1s of O in NO, bonded to N", "r²SCAN": 530.2, "RPBE": 530.28, "PBEsol": 530.38}, {"member": "Ru(0001), with a full layer of H in fcc hollows", "note": "1s of O in NO, bonded to N", "r²SCAN": 530.44, "RPBE": 530.53, "PBEsol": 530.64}, {"member": "Ru(0001), with a quarter layer of O in hcp hollows (2×2)", "note": "1s of O in NO, bonded to N", "r²SCAN": 532.2, "RPBE": 532.22, "PBEsol": 532.32}], "agreement": {"margin": 0.1, "all methods": {"on_each_member's_sign": {"agree": 3, "disagree": 0}, "on_each_pair's_order": {"agree": 3, "disagree": 0}}, "RPBE against r²SCAN": {"on_each_member's_sign": {"agree": 3, "disagree": 0}, "on_each_pair's_order": {"agree": 3, "disagree": 0}, "mean_difference": 0.0633, "mean_absolute_difference_as_percent_of_the_mean_size": 0.0, "mean_absolute_difference_in_changes_between_members_as_percent_of_their_mean_size": 3.5}, "PBEsol against r²SCAN": {"on_each_member's_sign": {"agree": 3, "disagree": 0}, "on_each_pair's_order": {"agree": 3, "disagree": 0}, "mean_difference": 0.167, "mean_absolute_difference_as_percent_of_the_mean_size": 0.0, "mean_absolute_difference_in_changes_between_members_as_percent_of_their_mean_size": 4.0}}}, {"quantity": "shift from the substrate's own line, of a surface atom that the species has changed, in eV", "methods_and_checks": ["Plane-wave PAW DFT in VASP 6.6.1, as the difference of total energies with and without a core hole, corrected on a surface for the hole's periodic images. Each functional takes the same structure, which r²SCAN+rVV10 in our DFT code relaxed, mostly from a learned potential's proposal. Each element's binding energies are tied to one measured line, so the functionals' agreement on their size shows little, and it's their changes between members that test them. The runs have a frozen core, and on our test molecules r²SCAN's 2p shifts of Al, Si, P and S were on average 6 to 7% larger than all-electron PySCF's, by up to 0.6 eV, and some metals' were off by as large a share or more. A small shift whose initial- and final-state parts nearly cancel can be off by a larger one. A member with unlike atoms of an element gives the sort that its note names. Unless the quantity names an element, that atom can be of another element from one member to the next, as the one that binds comes first. Outside metals each face has its own zero, its vacuum level, so a change of binding energy between faces includes that of their potentials, and spectra wouldn't show it as it stands. Members can differ in their site and coverage, and their own records have the known errors."], "members": [{"member": "bare Ru(0001)", "note": "3d5/2 of surface Ru bonded to 9 Ru, and to N of the species", "r²SCAN": -0.27, "RPBE": -0.27, "PBEsol": -0.25}, {"member": "Ru(0001), with a full layer of H in fcc hollows", "note": "3d5/2 of surface Ru bonded to 2 H and 9 Ru, and to N of the species", "r²SCAN": -0.18, "RPBE": -0.16, "PBEsol": -0.18}, {"member": "Ru(0001), with a quarter layer of O in hcp hollows (2×2)", "note": "3d5/2 of surface Ru bonded to 9 Ru, and to N of the species", "r²SCAN": 0.39, "RPBE": 0.36, "PBEsol": 0.34}], "agreement": {"margin": 0.1, "all methods": {"on_each_member's_sign": {"agree": 3, "disagree": 0}, "on_each_pair's_order": {"agree": 2, "disagree": 0, "too_close_to_tell": 1}}, "RPBE against r²SCAN": {"on_each_member's_sign": {"agree": 3, "disagree": 0}, "on_each_pair's_order": {"agree": 2, "disagree": 0, "too_close_to_tell": 1}, "mean_difference": -0.00333, "mean_absolute_difference_as_percent_of_the_mean_size": 6.0, "mean_absolute_difference_in_changes_between_members_as_percent_of_their_mean_size": 7.6}, "PBEsol against r²SCAN": {"on_each_member's_sign": {"agree": 3, "disagree": 0}, "on_each_pair's_order": {"agree": 2, "disagree": 0, "too_close_to_tell": 1}, "mean_difference": -0.01, "mean_absolute_difference_as_percent_of_the_mean_size": 8.3, "mean_absolute_difference_in_changes_between_members_as_percent_of_their_mean_size": 10.6}}}]}